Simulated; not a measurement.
{"material": "amorphous Si₆₀Al₄₀ oxynitride with 22% N", "family": "silicate glasses and oxynitrides", "design": {"base": "Si", "second": "Al", "second_percent": 40, "third": null, "third_percent": 0, "fourth": null, "fourth_percent": 0, "nitrogen": 22}, "nominal_atomic_percent": {"Al": 15.26, "N": 13.61, "O": 48.25, "Si": 22.89}, "method": "One cell of this glass, which learned potentials quenched from the melt and DFT then relaxed. One cell's values scatter about the glass's. Springs kept the hot anions from pairing. So fast a quench leaves more disorder than a real glass has, and the composition may really crystallise or unmix. VASP then calculated the cells in r²SCAN+rVV10 at one k-point, without spin. A cell counts as relaxed if no force is over 0.15 eV/Å. A learned potential proposes how the ions follow a strain or a field, and directions in which it slides are pinned. That can leave one cell's modulus a fifth too high. The moduli are Voigt's averages, an upper bound. Neighbours are counted within 1.32 times the cation's usual distance to its three nearest anions, and their means are over the cations. The mean bond length averages each kind of bond's median. The formation energy is from the elements' crystals and molecules, whose runs had their own cutoff and k-meshes, with no correction. The electrons' responses are plain r²SCAN's. The spectrum is of independent electrons on a finer mesh, with the empty bands raised by HSE06's shift. Tauc's line is fitted where α is 30,000 to 200,000 per cm, and no gap is given where it ends well below the cells' lowest transitions. The index is at 633 nm, from ε∞ in a finite field, with that spectrum's dispersion.", "check_against_measurements": {"summary": "Against measurements on dense films and bulk glasses of oxides and oxynitrides, this method's mean error, and its root-mean-square error in a change, were: density 1% low and 5% (45 cases); Young's modulus 18% low and 21% (29 cases); index 1% high and 3% (34 cases); dielectric constant κ 3% low and 37% (76 cases); Tauc gap 13% low and 23% (31 cases, and 1 with no value). Over amorphous materials of all sorts, they were 1% high and 2% for 50 bond lengths, and 1% high and 13% for 53 coordination numbers. No formation energy or thermal conductivity was compared.", "properties": {"density": {"bar": "met", "least_change_taken_as_resolved": "12%"}, "Young's modulus": {"bar": "missed, with an error in a change of 21% (23% among films), against a bar of 11% and 64% for predicting no change", "least_change_taken_as_resolved": "26%"}, "refractive index": {"bar": "missed, with an error in a change of 4.1% among films, against a bar of 3.5% and 19% for predicting no change", "least_change_taken_as_resolved": "7%"}, "dielectric constant κ": {"bar": "missed, with an error in a change of 37% (45% among films), against a bar of 15% and 90% for predicting no change", "least_change_taken_as_resolved": "45%"}, "Tauc gap": {"bar": "missed, with an error in a change of 23%, against a bar of 9% and 39% for predicting no change", "least_change_taken_as_resolved": "26%"}, "mean bond length": {"bar": "missed, with an error in a change of 2.7% among films, against a bar of 2% and 22% for predicting no change", "least_change_taken_as_resolved": "4%"}, "mean coordination number": {"bar": "missed, with an error in a change of 13% (15% among films), against a bar of 10% and 69% for predicting no change", "least_change_taken_as_resolved": "17%"}}}, "atoms_in_the_cell": {"Al": 15, "N": 13, "O": 49, "Si": 23}, "density_g_per_cm3": 2.815, "youngs_modulus_gpa": 143.419, "mean_coordination": 4.132, "mean_bond_length_angstrom": 1.722, "formation_energy_ev_per_atom": -2.588, "static_dielectric_constant": 6.547, "refractive_index": 1.68, "tauc_gap_ev": 5.462, "bulk_modulus_gpa": 99.966, "shear_modulus_gpa": 56.872, "electronic_dielectric_constant": 2.775, "hse06_gap_between_levels_at_gamma_ev": 4.934, "failures": [], "structure_from_the_learned_potential": {"cubic_cell_side_angstrom": 10.612, "positions_angstrom": {"Al": [[4.607, 1.834, 10.221], [2.609, 8.611, 3.542], [10.372, 10.513, 2.216], [3.65, 10.301, 8.414], [1.947, 10.348, 0.035], [7.162, 8.631, 6.361], [5.572, 7.522, 8.899], [0.377, 7.804, 2.524], [1.778, 0.521, 6.109], [5.697, 2.473, 7.483], [0.055, 4.138, 1.516], [2.13, 5.212, 3.091], [10.501, 2.333, 7.727], [3.904, 2.987, 2.098], [7.536, 5.253, 1.767]], "N": [[4.002, 3.374, 6.709], [7.551, 1.446, 2.038], [5.469, 8.885, 5.632], [9.418, 1.926, 6.289], [5.092, 10.508, 9.743], [0.314, 10.131, 6.575], [1.933, 9.956, 8.908], [8.939, 4.029, 1.943], [10.248, 1.59, 2.831], [7.94, 10.549, 10.117], [4.011, 8.233, 7.974], [2.631, 8.152, 5.388], [1.686, 6.951, 3.402]], "O": [[1.433, 5.349, 1.343], [8.969, 4.653, 5.746], [5.939, 5.832, 8.788], [5.015, 1.692, 1.435], [9.936, 9.206, 8.893], [1.575, 1.407, 4.687], [3.363, 10.376, 6.564], [5.729, 0.388, 3.837], [0.937, 3.855, 3.233], [6.901, 3.207, 6.478], [10.379, 5.584, 10.168], [10.014, 1.254, 8.966], [4.251, 8.939, 3.199], [7.881, 6.982, 1.518], [3.612, 3.484, 0.426], [4.912, 5.285, 5.192], [3.972, 1.572, 8.376], [1.602, 1.924, 7.221], [2.355, 6.614, 9.775], [0.077, 6.633, 5.635], [5.756, 3.104, 9.238], [6.948, 8.588, 3.541], [2.704, 1.344, 10.499], [2.277, 3.541, 8.977], [6.52, 0.875, 7.768], [3.273, 9.536, 0.875], [6.575, 5.317, 3.234], [9.512, 7.754, 3.377], [10.403, 3.96, 8.121], [2.337, 5.269, 5.15], [2.514, 2.044, 2.482], [8.051, 2.73, 4.17], [5.351, 2.955, 3.451], [5.23, 7.924, 10.545], [6.748, 8.825, 8.21], [8.018, 7.201, 5.919], [0.126, 10.518, 0.46], [0.729, 2.986, 0.43], [8.108, 4.424, 9.337], [0.563, 7.752, 0.804], [6.106, 9.868, 1.419], [8.198, 9.998, 5.995], [8.708, 9.647, 1.937], [1.247, 7.697, 7.734], [1.059, 9.474, 2.874], [9.318, 6.276, 7.865], [3.183, 5.859, 7.387], [3.82, 4.665, 2.886], [6.349, 4.7, 0.616]], "Si": [[0.718, 9.228, 8.014], [7.533, 10.591, 1.157], [9.646, 10.555, 9.753], [8.156, 8.086, 2.618], [2.189, 2.903, 10.469], [4.829, 9.377, 0.453], [1.588, 6.816, 5.136], [3.659, 4.914, 6.159], [1.177, 2.194, 3.366], [6.008, 1.558, 2.771], [9.214, 6.192, 6.238], [9.522, 5.038, 8.867], [1.066, 6.401, 0.117], [8.769, 2.526, 2.715], [2.681, 7.128, 8.265], [5.279, 4.642, 3.76], [9.453, 0.269, 6.262], [8.304, 3.158, 5.72], [5.585, 9.354, 3.997], [6.504, 4.572, 9.649], [3.927, 8.777, 6.292], [2.927, 2.706, 7.772], [6.634, 10.383, 8.913]]}}, "structure_relaxed_by_dft": {"cubic_cell_side_angstrom": 10.595, "positions_angstrom": {"Al": [[4.605, 1.831, 10.21], [2.599, 8.609, 3.547], [10.354, 10.504, 2.22], [3.644, 10.284, 8.405], [1.93, 10.327, 0.036], [7.15, 8.61, 6.356], [5.57, 7.501, 8.898], [0.371, 7.79, 2.516], [1.789, 0.513, 6.094], [5.676, 2.455, 7.475], [0.057, 4.146, 1.508], [2.133, 5.208, 3.097], [10.487, 2.33, 7.702], [3.918, 3.004, 2.088], [7.528, 5.254, 1.765]], "N": [[3.99, 3.362, 6.684], [7.545, 1.452, 2.027], [5.466, 8.872, 5.629], [9.405, 1.916, 6.26], [5.083, 10.486, 9.734], [0.32, 10.1, 6.541], [1.922, 9.938, 8.889], [8.93, 4.041, 1.949], [10.233, 1.598, 2.836], [7.924, 10.53, 10.1], [4.011, 8.223, 7.971], [2.63, 8.137, 5.391], [1.685, 6.949, 3.4]], "O": [[1.441, 5.346, 1.351], [8.952, 4.637, 5.733], [5.928, 5.81, 8.777], [5.014, 1.696, 1.434], [9.908, 9.193, 8.86], [1.593, 1.4, 4.674], [3.366, 10.358, 6.556], [5.725, 0.401, 3.846], [0.93, 3.864, 3.241], [6.881, 3.199, 6.481], [10.366, 5.562, 10.164], [9.995, 1.255, 8.939], [4.241, 8.937, 3.203], [7.87, 6.981, 1.493], [3.618, 3.48, 0.413], [4.909, 5.294, 5.193], [3.969, 1.568, 8.361], [1.595, 1.911, 7.204], [2.364, 6.593, 9.764], [0.073, 6.613, 5.628], [5.75, 3.086, 9.231], [6.936, 8.579, 3.533], [2.701, 1.333, 10.485], [2.271, 3.532, 8.959], [6.502, 0.86, 7.746], [3.254, 9.514, 0.876], [6.58, 5.331, 3.235], [9.493, 7.734, 3.375], [10.391, 3.957, 8.101], [2.333, 5.258, 5.137], [2.518, 2.075, 2.478], [8.01, 2.721, 4.16], [5.348, 2.97, 3.444], [5.213, 7.901, 10.539], [6.738, 8.801, 8.201], [7.994, 7.18, 5.901], [0.116, 10.509, 0.458], [0.726, 2.985, 0.434], [8.098, 4.407, 9.338], [0.565, 7.746, 0.795], [6.09, 9.855, 1.423], [8.189, 9.967, 5.966], [8.695, 9.636, 1.938], [1.24, 7.669, 7.729], [1.051, 9.462, 2.871], [9.293, 6.266, 7.858], [3.187, 5.856, 7.374], [3.826, 4.681, 2.878], [6.332, 4.676, 0.631]], "Si": [[0.712, 9.206, 7.99], [7.516, 10.581, 1.155], [9.625, 10.54, 9.729], [8.141, 8.077, 2.608], [2.187, 2.895, 10.454], [4.815, 9.357, 0.463], [1.584, 6.808, 5.132], [3.652, 4.906, 6.149], [1.178, 2.205, 3.365], [6.011, 1.568, 2.774], [9.193, 6.175, 6.228], [9.507, 5.027, 8.858], [1.072, 6.389, 0.118], [8.756, 2.535, 2.713], [2.682, 7.119, 8.257], [5.281, 4.657, 3.757], [9.447, 0.258, 6.217], [8.281, 3.144, 5.711], [5.58, 9.35, 3.999], [6.492, 4.552, 9.645], [3.927, 8.756, 6.287], [2.918, 2.695, 7.753], [6.623, 10.362, 8.9]]}}, "run_times": ["melt and quench on the learned potential PET-MAD-S 1.6 (with VASP's single points, to correct its pressure), 6 runs (97 to 102 atoms): 5,448 to 7,301 s each on 4 vCPUs (AMD EPYC).", "r²SCAN+rVV10 relaxation in VASP, 6 runs (97 to 102 atoms): 221 to 422 s each on 16 vCPUs (AMD EPYC).", "r²SCAN response to a field in VASP, 4 runs (97 to 102 atoms): 771 to 1,265 s each on 16 vCPUs (AMD EPYC).", "r²SCAN+rVV10 force constants in VASP, 4 runs (97 to 102 atoms): 410 to 643 s each on 16 vCPUs (AMD EPYC).", "r²SCAN+rVV10 elastic constants in VASP, 6 runs (97 to 102 atoms): 535 to 1,799 s each on 16 vCPUs (AMD EPYC, Intel Xeon).", "HSE06 levels in VASP, 4 runs (97 to 102 atoms): 98 to 132 s each on 16 vCPUs (AMD EPYC, Intel Xeon).", "r²SCAN optical spectrum in VASP, 4 runs (97 to 102 atoms): 321 to 516 s each on 16 vCPUs (AMD EPYC, Intel Xeon)."]}